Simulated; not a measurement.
{"defect": "a vacancy of O", "place": "5.7 Å from the electrode's outer plane at interface 2, in the amorphous HfO₂", "stack": "amorphous HfO₂ between TaN(001) electrodes", "series": ["A vacancy of O, in a stack of amorphous HfO₂ between TaN(001) electrodes, by its depth"], "model": "The clean cell has 301 atoms and an area of 126 Å², with sides of 11.2 and 11.2 Å. It repeats the electrode and the oxide with no vacuum, so it's a shorted capacitor with two interfaces, whose outer planes of metal are 18.6 Å apart. The electrode is 5 atomic planes of stoichiometric rock-salt TaN(001). It has r²SCAN's lattice. The oxide has its exact formula, with no further oxygen for the electrode. So thin a glass lies partly in layers along the electrodes. The learned potential PET-MAD melted the oxide and cooled it over 19 ps to its bulk's density, with springs that kept the electrode whole and the layers from mixing. r²SCAN took the lowest of 3 such stacks, moved oxygen between its faces and its middle to let out a frozen charge, tried 28 local disturbances on it (none of the last round lowered it by over 0.06 eV), and relaxed its atoms and period. It is one model, and a real interface has many structures. A barrier comes from a straight line through the oxide's inner potentials, extended towards the metal, though in a glass they can bend. ", "method": "Plane-wave PAW DFT, with waves that fade out about a cutoff of 510 eV and end at 561, a shifted 2×2×1 k-mesh and 0.2 eV of Gaussian smearing, extrapolated to none. The meta-GGA r²SCAN and the screened hybrid HSE06 each relaxed all the atoms, and the meta-GGA LAK is a single point on r²SCAN's structures. Each functional's last run had a search for lower electronic states, and a free spin unless a note says otherwise. A hybrid gives the oxide the widest gap of these, and is the least suited to the metal. The learned potential PET-MAD relaxed 11 starts at this site. r²SCAN relaxed 2 of the resulting forms and the unrelaxed site, and then the lowest with its ions moved as for a higher and a lower charge. HSE06 began from r²SCAN's lowest, from any near rival of another charge, from the unrelaxed site, and with those moves if a level lay near the Fermi level. Before r²SCAN's lowest form was chosen, another learned potential relaxed 64 distortions of the best so far, which gave no new form to try. The lattice is the clean stack's. Every formation energy includes r²SCAN's step to a 4×4×1 mesh, which is −0.00 eV. The oxide's band edges are its bulk's in the same functional, lined up by the potential at its inner atoms. A glass's lie in the tails of its bands. The cell is neutral, so any charge on the defect comes from the electrodes, whose Fermi level sets it. Every value is for this cell's 8.0 × 10¹³ defects per cm², with no correction to a lone defect. Inside the oxide that density favours smaller charges, lowers a positive defect's levels and raises a negative one's. No value has vibrations or temperature.", "known_errors": "Against 10 measured barriers for electrons, in stacks with stoichiometric interfaces, HSE06 was 1.34 eV off on average (42% of their size), mostly too low. That failed our check, as it did no better between like cases than predicting no change. Against 8 measured barriers for electrons, in stacks with oxidised interfaces, HSE06 was 0.80 eV off on average (25% of their size), mostly too low. That failed our check, as it did no better between like cases than predicting no change. A defect's shift of the barrier had the measured sign in 9 of 9 cases in HSE06, as a median over sites, though 7 of those medians were under 0.1 eV. No formation energy or size of a shift was checked. Where this model's barriers differ from a real gate's, a defect inside the oxide can take another charge there, and its energy differs by about its charge times that. In r²SCAN, doubling the cell's area (at one k-point) lowered the formation energies of charged defects inside the oxide by 0.07 to 0.21 eV in HfO₂ (four cases, averaging 3.5% of their mean size) and by 0.4 to 0.5 eV in SiO₂ (three, 23%). It moved two in amorphous Al₂O₃ by −0.1 and +0.7 eV, the second of which had rebuilt the small cell's glass, and two at an interface by up to 0.06 eV. A harder search, from other random starts, agreed within 0.02 eV in 22 of 23 sampled cases, and lowered one O vacancy in a glass by 1.4 eV (23%). Both used only PET-MAD. Further starts from another learned potential lowered 5 of 50 cases by over 0.1 eV, by a median of 0.4 eV (19%) and up to 4.8, and the method says whether this case had those. No search annealed, so a lower form can still be missed, above all in a glass.", "conventions": "A formation energy exchanges atoms with O₂ molecules. Edges and peaks count from the Fermi level, and the near atoms' places from the defect, with z rising through the oxide from interface 1 to 2. The barrier runs from the Fermi level to the oxide's conduction edge, and HSE06's is for its own relaxed stack. The bands' shift fades towards a far electrode because the two are shorted. A peak is one in the density of Kohn–Sham states on the oxide's atoms near the defect, between −5 and +2.8 eV, and isn't a charge transition level. An orbital of both spins that lay wholly on those atoms would count as two states. The defect's charge state counts from the clean site, and is inferred from the count of electrons, the spin and the electrode's gain of Bader electrons, where those agree. Other charge states are given if they were found within 0.7 eV in r²SCAN, or 0.35 in HSE06. The electrode's gain is a tenth to four fifths of the charge, since the oxide's polarisation offsets part of it, and its outer layer can take part. The energy of moving this site's O atom elsewhere is the vacancy's formation energy plus that of the O in its new place, in a separate cell with r²SCAN's structure, so the two don't interact. A negative scavenging energy means that the electrode's interior would take it. An O that is added at the interface often takes another's site and pushes that one along it or into the oxide, so its energy depends on this model's structure.", "the_site_in_the_clean_stack_in_r²SCAN": [{"atom": "O223", "bonds_angstrom": ["Hf 2.08", "Hf 2.16", "Hf 2.22", "Hf 2.26"], "bader_charge": -1.36}], "formation_energy_eV": {"HSE06": 6.15, "LAK": 6.37, "r²SCAN": 6.44}, "inferred_charge_state": {"HSE06": "0", "LAK": "0", "r²SCAN": "0"}, "scavenging_energies_eV": {"between the electrode's inner atoms": {"HSE06": 5.62, "LAK": 5.26, "r²SCAN": 5.42}, "in a vacancy of N that the electrode already has": {"HSE06": 4.61, "LAK": 4.97, "r²SCAN": 4.53}}, "moving_its_O_to_the_nearer_interface_eV": {"HSE06": 2.01, "LAK": 2.66, "r²SCAN": 2.23}, "electron_barrier_of_the_clean_interface_eV": {"HSE06": 1.12, "LAK": 0.76, "r²SCAN": 0.78}, "agreement_of_the_functionals": {"formation_energy": "the same sign in all, with a spread of 0.29 eV, or 5% of its mean size"}, "relaxed_structure": {"HSE06": {"bonds_angstrom": {"Hf297": {"O198": 2.01, "O177": 2.03, "O144": 2.1, "O141": 2.11, "O226": 2.15, "O179": 2.51}, "Hf244": {"O177": 2.1, "O151": 2.12, "O152": 2.16, "O259": 2.17, "O283": 2.22, "O243": 2.24}, "Hf285": {"O160": 1.98, "O179": 2.05, "O259": 2.11, "O158": 2.16, "O255": 2.19, "O207": 2.4}, "Hf230": {"O200": 2.05, "O207": 2.07, "O283": 2.09, "O273": 2.11, "O160": 2.22, "O173": 2.37}}, "distances_across_the_vacancy_angstrom": {"Hf285–Hf230": {"now": 3.2, "clean": 3.22}, "Hf297–Hf244": {"now": 3.26, "clean": 3.26}, "Hf297–Hf285": {"now": 3.29, "clean": 3.37}, "Hf244–Hf230": {"now": 3.48, "clean": 3.49}, "Hf244–Hf285": {"now": 3.48, "clean": 3.52}, "Hf297–Hf230": {"now": 4.16, "clean": 4.16}}, "largest_move_of_a_host_atom_angstrom": {"within 5 Å": 0.14, "beyond": 0.05}, "near_atoms_angstrom": {"Hf297": [-0.75, -0.41, -1.87], "Hf244": [2.08, -0.09, -0.29], "Hf285": [-0.56, 2.11, 0.23], "Hf230": [-0.28, -0.34, 2.26], "O259": [1.28, 1.86, -0.79], "O160": [0.53, 1.68, 1.83], "O177": [1.26, -0.4, -2.19], "O207": [-1.95, 0.67, 1.56], "O283": [1.73, -0.71, 1.82], "O179": [-2.16, 1.4, -0.84], "O273": [-0.83, -2.18, 1.4], "O141": [-0.26, -2.4, -1.39], "O198": [-2.31, -1.35, -1.03], "O243": [2.22, -2.32, -0.05], "Hf184": [-3.53, -0.17, 0.0], "Hf237": [-1.79, -3.09, -0.14], "O152": [3.44, 1.02, 0.97], "O226": [-1.49, 1.08, -3.25], "O151": [3.63, 0.1, -1.74], "O158": [-0.06, 3.95, -0.78], "O144": [-1.07, -1.33, -3.73], "O173": [0.95, 0.8, 3.94], "O200": [-0.8, -1.58, 3.82], "O255": [-1.53, 3.73, 1.34]}}, "r²SCAN": {"bonds_angstrom": {"Hf297": {"O198": 2.01, "O177": 2.04, "O144": 2.1, "O141": 2.11, "O226": 2.15, "O179": 2.51}, "Hf244": {"O177": 2.1, "O151": 2.13, "O152": 2.15, "O259": 2.17, "O283": 2.22, "O243": 2.23}, "Hf285": {"O160": 1.98, "O179": 2.05, "O259": 2.11, "O158": 2.16, "O255": 2.18, "O207": 2.42}, "Hf230": {"O200": 2.05, "O207": 2.07, "O283": 2.09, "O273": 2.11, "O160": 2.23, "O173": 2.35}}, "distances_across_the_vacancy_angstrom": {"Hf285–Hf230": {"now": 3.2, "clean": 3.22}, "Hf297–Hf244": {"now": 3.25, "clean": 3.25}, "Hf297–Hf285": {"now": 3.27, "clean": 3.36}, "Hf244–Hf230": {"now": 3.5, "clean": 3.5}, "Hf244–Hf285": {"now": 3.48, "clean": 3.52}, "Hf297–Hf230": {"now": 4.15, "clean": 4.16}}, "largest_move_of_a_host_atom_angstrom": {"within 5 Å": 0.16, "beyond": 0.05}}}, "electrons": {"HSE06": {"oxide_edges_nearest_the_defect_in_the_clean_stack_eV": {"valence": -4.39, "conduction": 1.16}, "those_edges_as_the_layer_of_defects_shifts_them_eV": {"valence": -4.39, "conduction": 1.16}, "peaks_that_it_adds_in_that_gap": [{"eV": -1.31, "state": "filled", "states_on_the_near_atoms": 1.7, "mostly_on": ["Hf244", "Hf297", "Hf285", "Hf230"]}], "bader_electrons_gained_by_the_electrode": 0.0, "bader_charges": {"Hf297": 2.3, "Hf244": 2.46, "Hf285": 2.42, "Hf230": 2.63}, "their_changes_from_the_clean_stack": {"Hf297": -0.46, "Hf244": -0.33, "Hf285": -0.31, "Hf230": -0.15}, "spin_on_the_near_atoms_muB": 0.0, "shift_of_the_oxide's_bands_eV_by_distance_from_that_interface": {"4 Å": 0.0, "8 Å": 0.0, "10 Å": 0.0, "12 Å": 0.0, "15 Å": 0.0}}, "LAK": {"oxide_edges_nearest_the_defect_in_the_clean_stack_eV": {"valence": -3.77, "conduction": 0.81}, "those_edges_as_the_layer_of_defects_shifts_them_eV": {"valence": -3.78, "conduction": 0.81}, "peaks_that_it_adds_in_that_gap": [{"eV": -1.18, "state": "filled", "states_on_the_near_atoms": 1.7, "mostly_on": ["Hf297", "Hf244", "Hf285", "Hf230"]}], "bader_electrons_gained_by_the_electrode": -0.01, "bader_charges": {"Hf297": 2.23, "Hf244": 2.47, "Hf285": 2.45, "Hf230": 2.65}, "their_changes_from_the_clean_stack": {"Hf297": -0.53, "Hf244": -0.33, "Hf285": -0.28, "Hf230": -0.13}, "spin_on_the_near_atoms_muB": 0.0, "shift_of_the_oxide's_bands_eV_by_distance_from_that_interface": {"4 Å": 0.0, "8 Å": 0.01, "10 Å": 0.01, "12 Å": 0.01, "15 Å": 0.0}}, "r²SCAN": {"oxide_edges_nearest_the_defect_in_the_clean_stack_eV": {"valence": -3.63, "conduction": 0.82}, "those_edges_as_the_layer_of_defects_shifts_them_eV": {"valence": -3.63, "conduction": 0.82}, "peaks_that_it_adds_in_that_gap": [{"eV": -1.01, "state": "filled", "states_on_the_near_atoms": 1.7, "mostly_on": ["Hf244", "Hf297", "Hf285", "Hf230"]}], "bader_electrons_gained_by_the_electrode": -0.01, "bader_charges": {"Hf297": 2.25, "Hf244": 2.41, "Hf285": 2.38, "Hf230": 2.59}, "their_changes_from_the_clean_stack": {"Hf297": -0.46, "Hf244": -0.33, "Hf285": -0.3, "Hf230": -0.15}, "spin_on_the_near_atoms_muB": 0.0, "shift_of_the_oxide's_bands_eV_by_distance_from_that_interface": {"4 Å": 0.0, "8 Å": 0.0, "10 Å": 0.01, "12 Å": 0.01, "15 Å": 0.0}}}, "run_times": ["search of the defect's forms with the learned potential PET-MAD, 5 runs (300 to 302 atoms): 211 to 529 s each on 16 vCPUs (AMD EPYC, Intel Xeon).", "relaxation with r²SCAN, 23 runs (300 to 302 atoms): 140 to 5,560 s each on 32 vCPUs (AMD EPYC, AMD EPYC 9755, Intel Xeon).", "single point with r²SCAN, 11 runs (300 to 302 atoms): 437 to 2,897 s each on 32 vCPUs (AMD EPYC, AMD EPYC 9755, Intel Xeon).", "relaxations with a learned potential, and not DFT, 5 runs (300 to 302 atoms): 11 to 19 s each on one shared H100.", "single point with r²SCAN (300 atoms): 55 s on one H100.", "single point with HSE06, 4 runs (300 to 301 atoms): 286 to 391 s each on one H200.", "relaxation with HSE06, 4 runs (300 to 301 atoms): 71 to 286 s each on one H100.", "single point with HSE06, 3 runs (300 to 302 atoms): 306 to 387 s each on one H100.", "single point with LAK, 6 runs (300 to 302 atoms): 1,322 to 4,420 s each on 32 vCPUs (AMD EPYC, AMD EPYC 9755, Intel Xeon).", "survey of an interstitial's places with the learned potential PET-MAD, 2 runs (302 atoms): 174 to 232 s each on 16 vCPUs (AMD EPYC).", "single point with PBEsol, 5 runs (300 to 302 atoms): 747 to 2,204 s each on 32 vCPUs (AMD EPYC)."]}